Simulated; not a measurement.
{"formula": "Pd2HfSn", "space_group": "Pmmn", "property": "Mössbauer parameters", "of": {"nucleus": "119Sn"}, "method": {"name": "r²SCAN", "program": "dft", "known_error": "In our tests its isomer shifts missed 27 measured ones by 0.12 mm/s on average, and its splittings were typically a quarter off, and too large for tin(II)."}, "notes": ["The parameters are for atoms at rest. Velocities are for the γ ray of 23.87 keV. The splitting has the sign of eQVzz, for the excited level's tabulated quadrupole moment Q of −132 mb (Stone, IAEA, INDC(NDS)-0833, 2021).", "The isomer shift is against CaSnO₃ or SnO₂, from the density at the nucleus by a straight line that is fitted to the measured shifts of 27 sites. How well it ranks similar crystals hasn't been tested.", "Spin–orbit coupling is left out, which can move the gradients at and beside Hf and Sn. In our tests it moved some heavy elements' by next to nothing, and Bi's in Bi₂Se₃ by over half."], "values": {"sites": {"Sn": {"isomer_shift_mm_per_s": 1.36, "quadrupole_splitting_mm_per_s": 0.93, "Vzz_1e21_V_per_m2": -11.2, "asymmetry": 0.04, "Vzz_axis": "along b (towards a neighbouring Hf)"}}}, "structure": {"origin_choice": 2, "cell": {"a": 4.782, "b": 6.107, "c": 4.831}, "sites": [["Pd", "4e", 0.25, 0.0011, 0.2061], ["Hf", "2a", 0.25, 0.25, 0.7233], ["Sn", "2b", 0.25, 0.75, 0.719]], "relaxed_in": "r²SCAN", "starting_structure": "a calculated one from the Alexandria database"}, "ground_state": {"method": "r²SCAN", "program": "dft", "energy_above_hull_meV_per_atom": 53, "magnetic_order": "none"}, "notes_on_the_results": {"notes": ["By Löwdin's projections, Sn's valence shell holds 1.28 s and 3.13 p electrons, of which the p orbital along the axis of Vzz holds 1.11 electrons, and the two across it 1.01 each on average. These counts move charge from anions to cations, so they compare only between sites with like neighbours, and to about 0.03 electron. In our tests an imbalance of under 0.2 electron followed the gradient poorly. In a few test crystals an s electron was worth about +3.6 mm/s of shift, and a p electron −0.4."]}, "run_times": {"this_property": ["r²SCAN single point with electric field gradients, 2 runs (8 atoms): 15 s (1,386 k-points) and 24 s (2,860 k-points) on 16 vCPUs (AMD EPYC).", "r²SCAN single point (8 atoms, 630 k-points): 27 s on 4 vCPUs (AMD EPYC).", "Together these used 12 vCPU-minutes."]}}